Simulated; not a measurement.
{"fragment": "SiFI2", "formula": "SiFI2", "face": "tetragonal MoSi₂(110)", "about": "Part of a network of reactions for the thermal atomic layer deposition of MoSi2 on itself. The slab was cut from the crystal at rev-vdW-DF2's lattice (a = 3.215, c = 7.867 Å), and is 6.8 Å thick, with its lowest 50% of atoms held and Mo and Si outermost. In rev-vdW-DF2 its surface energy is 8% above that of the lowest face that was tried, (112), at chemical potentials midway between those of the film's equilibria with its two neighbouring solids. In rev-vdW-DF2's tests of this slab with Cl, CO and an adatom, a finer k-mesh than the energies' moved an energy of adsorption by up to 0.005 eV (0.2%), a wider cell (where the site was the same) by 0.007 eV (0.3%), and more held layers by 0.04 eV (2.1%), where the percentages are of those energies' mean size. The film is taken to be this form of the crystal, though it may grow in another, or be amorphous.", "method": "Plane-wave PAW DFT. rev-vdW-DF2 made the structures and vibrations, from starts that learned potentials proposed, and r²SCAN+rVV10, optB88-vdW and RPBE are single points on those structures. optB88-vdW is close kin to rev-vdW-DF2, so their agreement shows little, and RPBE has no dispersion, so it binds large fragments too weakly. A star marks what is adsorbed. Each fragment is alone in its cell on a clean face, where a film that grows is crowded and rough. Energies are electronic, with no zero-point energy unless they say so. The slab is Mo28Si56, with its lowest 42 atoms held, in a cell of 1.25 nm² by 22.5 Å, with a dipole correction. Its k-mesh is 2×2 shifted for structures and 3×3 for energies, which are extrapolated from a Gaussian smearing of 0.2 eV. Each energy had a search for lower electronic states. rev-vdW-DF2's also tested for a magnet, and the other methods have spin only where it found one. Free molecules and solids were relaxed in rev-vdW-DF2 too, in cells and meshes of their own, and each method has one cutoff for them and the slab. Atoms count as bonded within 1.22 times the sum of their covalent radii plus 0.1 Å, and hollows of different stacking aren't told apart. Wavenumbers are with the slab held still, so by the reduced mass the stretch of a bond to one of its atoms is too low, by up to about half where that atom is much the lighter.", "search": "The learned potential PET-MAD relaxed 112 starts, which were made by docking it at random sites. It then tried 64 changes to the lowest. Another learned potential relaxed 144 more starts. DFT relaxed 2 of the proposed structures.", "known_errors": ["Against 9 binding energies of H, O and small molecules on Ru, Rh and Ir, derived from measurements, the mean absolute error was 0.33 eV (29% of the mean size) in rev-vdW-DF2, 0.49 (43%) in r²SCAN+rVV10, 0.33 (29%) in optB88-vdW and 0.29 (25%) in RPBE. In rev-vdW-DF2, all of them were too strong. RPBE's error is mostly that of NH₃ and two alkanes, which it binds too weakly or not at all. In rev-vdW-DF2, 7 differences between them of over 0.2 eV (0.61 on average) were 25% off, and 100% had the right sign. So rev-vdW-DF2 missed our pass mark (0.2 eV and 25%, with differences under 50% off and 85% right in sign). Trends between faces are barely tested. No measured case had a halogen, a precursor or a large ligand, or was on Mo or a compound.", "A random 75 early fragments were searched again, about three times as hard and from another seed. In rev-vdW-DF2 that found a state over 0.1 eV lower (3% of a mean formation energy) in 6 of them, by at most 0.8 eV. The larger ones among them had had about 50 to 65 starts on PET-MAD, where later ones have 112."], "first_starts_that_became_something_else_on_PET-MAD": {"SiF* + 2 I*": 10, "SiFI* + I*": 3}, "formation_energy_eV": {"reaction": "HF(g) + SiH4(g) + 2 HI(g) → SiFI2* + 3.5 H2(g)", "rev-vdW-DF2": -5.24, "r²SCAN+rVV10": -5.24, "optB88-vdW": -5.25, "RPBE": -3.7, "range": "1.55 eV, 32% of their mean size (0.01 eV without RPBE)", "signs": "agree"}, "in_rev-vdW-DF2": {"bonded": "Si to 1 Mo and 1 Si; I to 1 Mo (×2)", "bonds_to_the_slab_Å": {"Si2–Mo(s)": [2.46], "Si2–Si(s)": [2.81], "I3–Mo(s)": [2.88], "I4–Mo(s)": [2.87]}, "own_bonds_Å": {"F1–Si2": 1.62, "Si2–I3": 2.84, "Si2–I4": 2.8}, "bader_charge_e": -0.47, "bader_charges_e": {"F1": -0.86, "Si2": 1.09, "I3": -0.35, "I4": -0.35}, "work_function_eV": {"clean": 4.45, "with_it": 4.85}, "d_band_centre_of_the_bonded_atoms_when_clean_eV": -0.11, "largest_move_of_a_slab_atom_Å": 0.18, "wavenumbers_cm-1": "36 51 61 85 99 103 104 133 176 193 256 807", "poses_and_their_eV_above_it_on_the_structures_mesh": [["Si to 1 Mo and 1 Si; I to 1 Mo (×2)", 0.0], ["Si to 1 Mo and 1 Si; I to 1 Mo (×2)", 0.03]], "structure_Å": "F1 0.00 0.00 3.71; Si2 -0.37 -0.45 2.20; I3 -3.16 -0.70 2.69; I4 -0.20 -3.20 2.70; Si(s) -1.45 -1.55 -0.16; Mo(s) 0.24 0.40 -0.03; Mo(s) -3.96 -0.98 -0.06; Mo(s) -0.54 -3.94 -0.06"}, "run_times": ["a search for a fragment's poses with the learned potential PET-MAD (88 atoms): 421 s on 16 vCPUs (AMD EPYC).", "relaxations with a learned potential, and not DFT (88 atoms): 17 s on one shared H100.", "rev-vdW-DF2 relaxation of a slab, 3 runs (84 to 88 atoms): 23 to 161 s each on 16 vCPUs (AMD EPYC, Intel Xeon).", "rev-vdW-DF2 single point on a slab, with a search for lower electronic states, 3 runs (84 to 88 atoms): 35 to 638 s each on 16 vCPUs (AMD EPYC, Intel Xeon).", "r²SCAN+rVV10 single point on a slab, with a search for lower electronic states, 2 runs (84 to 88 atoms): 251 to 369 s each on 16 vCPUs (Intel Xeon).", "optB88-vdW single point on a slab, with a search for lower electronic states, 2 runs (84 to 88 atoms): 63 to 145 s each on 16 vCPUs (Intel Xeon).", "RPBE single point on a slab, with a search for lower electronic states, 2 runs (84 to 88 atoms): 101 to 112 s each on 16 vCPUs (Intel Xeon).", "rev-vdW-DF2 force constants of an adsorbate by finite differences in the DFT code (88 atoms): 442 s on 16 vCPUs (Intel Xeon)."]}